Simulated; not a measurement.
{"formula": "Ba2GaTaO6", "space_group": "R-3m", "property": "elastic stiffness", "method": {"name": "r²SCAN, from the stresses under strains of about 1% with the atoms relaxed, at 0 K", "program": "dft", "known_error": "In our tests of r²SCAN on semiconductors and insulators without moments, the bulk modulus was typically 6% from the measured one (167 crystals), and the shear modulus 4%, mostly too high (57)."}, "notes": ["The constants are the independent ones, in Voigt's notation, with x along a and y in the plane of a and b.", "The first three moduli are a polycrystal's, as Hill's means of Reuss's and Voigt's bounds, and they give the sound speeds and the Debye temperature. The hydrostatic bulk modulus is a single crystal's, in the limit of zero pressure. The minimum conductivity is Cahill's estimate of what vibrations alone would carry in the same solid fully disordered, at high temperature, and isn't the crystal's.", "An elastically stable crystal can still have unstable vibrations.", "The values leave out spin–orbit coupling.", "The remaining notes are on the crystal's structure and ground state.", "In a wide-gap oxide of Ti, V, Nb, Ta, Mo or W, the gap in r²SCAN is typically 0 to 15% below the measured edge of absorption, by our tests."], "structure": {"cell": {"a": 5.798, "c": 28.479}, "sites": [["Ba", "6c", 0, 0, 0.1285], ["Ba", "6c", 0, 0, 0.2822], ["Ga", "6c", 0, 0, 0.4051], ["Ta", "3a", 0, 0, 0], ["Ta", "3b", 0, 0, 0.5], ["O", "18h", 0.1543, 0.8457, 0.4566], ["O", "18h", 0.1636, 0.8364, 0.0398]], "relaxed_in": "r²SCAN", "starting_structure": "a calculated one from the Alexandria database"}, "values": {"bulk_modulus_GPa": 140, "shear_modulus_GPa": 69.6, "young_modulus_GPa": 179, "poisson_ratio": 0.29, "elastically_stable": true, "elastic_constants_GPa": {"C11": 242, "C12": 91.5, "C13": 75.8, "C33": 296, "C44": 52.8, "C14": 2.1}, "density_g_per_cm3": 7.47, "hydrostatic_bulk_modulus_GPa": 140, "bulk_modulus_bounds_GPa": [140, 141], "shear_modulus_bounds_GPa": [67.4, 71.9], "universal_anisotropy_index": 0.34, "bulk_over_shear_modulus": 2.02, "young_moduli_along_x_y_z_GPa": [199, 199, 262], "linear_compressibilities_along_x_y_z_per_TPa": [2.53, 2.53, 2.08], "longitudinal_sound_speed_km_per_s": 5.59, "transverse_sound_speed_km_per_s": 3.05, "mean_sound_speed_km_per_s": 3.41, "debye_temperature_K": 422, "minimum_lattice_thermal_conductivity_W_per_m_K": 1.1}, "ground_state": {"method": "r²SCAN", "program": "dft", "energy_above_hull_meV_per_atom": 42, "magnetic_order": "none"}, "notes_on_the_results": {"notes": ["The remaining notes are on the crystal's structure and ground state.", "The crystal lies 42 meV per atom above another structure of this formula, one from Alexandria in space group Fm-3m."]}, "run_times": {"this_property": ["r²SCAN relaxation in a fixed cell for the elastic constants, 5 runs (20 atoms, 64 k-points): from 8 s (2 steps) to 12 s (5 steps) on 16 vCPUs, summing to 52 s."]}}